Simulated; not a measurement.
{"formula": "Pb3Ti2O7", "space_group": "I4/mmm", "property": "infrared spectrum", "method": {"name": "r²SCAN, from the harmonic vibrations at Γ and the Born charges", "program": "dft", "known_error": "In our tests of r²SCAN on 200 measured infrared and Raman lines of 41 crystals, half of the frequencies were within 1.6% and nine in ten within 7%, soft ones worst, but no intensity was compared with a measurement."}, "notes": ["By symmetry, the optical modes are 4A1g + B1g + 5Eg, seen in Raman spectra alone; 5A2u + 6Eu, seen in infrared spectra alone; and B2u, seen in neither.", "Only a few kinds of bond are examined in naming a mode's motion, so it may also stretch others.", "The lines are at their harmonic, transverse frequencies, and a negative one is imaginary. Stability away from Γ wasn't calculated. Intensities are areas, averaged over directions and for a mole of the formula as it's written. A relative one has the largest as 100, and is null where symmetry forbids the line. Brackets give the direction of the field that is absorbed. Only the main shares of the kinetic energy are given.", "The values leave out spin–orbit coupling.", "The remaining notes are on the crystal's structure and ground state.", "The gap in r²SCAN is typically 20 to 30% too narrow, by our tests."], "caution": "Some of these results are doubtful; see the notes after them.", "values": {"infrared_active_lines": 11, "strongest_line_cm-1": null, "as_calculated_for_the_unstable_structure": {"strongest_line_cm-1": null, "its_intensity_km_per_mol": null, "total_intensity_km_per_mol": 24032, "highest_polar_longitudinal_frequency_cm-1": 645, "lines": [{"frequency_cm-1": -138, "symmetry": "Eu (⊥ c)", "relative_intensity": 100, "raman_active": false, "kinetic_energy": "O 86%"}, {"frequency_cm-1": -100, "symmetry": "Eg", "relative_intensity": null, "raman_active": true, "kinetic_energy": "O 63%, Pb 33%"}, {"frequency_cm-1": -32, "symmetry": "A2u (∥ c)", "relative_intensity": 24, "raman_active": false, "kinetic_energy": "O 69%, Pb 23%"}, {"frequency_cm-1": -17, "symmetry": "Eu (⊥ c)", "relative_intensity": 0, "raman_active": false, "kinetic_energy": "Pb 97%"}, {"frequency_cm-1": 75, "symmetry": "Eg", "relative_intensity": null, "raman_active": true, "kinetic_energy": "Pb 56%, O 38%"}, {"frequency_cm-1": 91, "symmetry": "A1g", "relative_intensity": null, "raman_active": true, "kinetic_energy": "Pb 98%"}, {"frequency_cm-1": 103, "symmetry": "A2u (∥ c)", "relative_intensity": 0, "raman_active": false, "kinetic_energy": "Pb 97%"}, {"frequency_cm-1": 126, "symmetry": "Eg", "relative_intensity": null, "raman_active": true, "kinetic_energy": "Ti 90%"}, {"frequency_cm-1": 131, "symmetry": "Eu (⊥ c)", "relative_intensity": 18, "raman_active": false, "kinetic_energy": "Ti 85%"}, {"frequency_cm-1": 201, "symmetry": "Eu (⊥ c)", "relative_intensity": 0, "raman_active": false, "kinetic_energy": "O 99%"}, {"frequency_cm-1": 214, "symmetry": "Eg", "relative_intensity": null, "raman_active": true, "kinetic_energy": "O 98%"}, {"frequency_cm-1": 217, "symmetry": "A1g", "relative_intensity": null, "raman_active": true, "kinetic_energy": "Ti 57%, O 42%"}, {"frequency_cm-1": 258, "symmetry": "A2u (∥ c)", "relative_intensity": 35, "raman_active": false, "kinetic_energy": "Ti 76%, O 20%", "motion": "stretches Ti–O"}, {"frequency_cm-1": 258, "symmetry": "Eu (⊥ c)", "relative_intensity": 0, "raman_active": false, "kinetic_energy": "O 99%"}, {"frequency_cm-1": 265, "symmetry": "B2u", "relative_intensity": null, "raman_active": false, "kinetic_energy": "O 100%"}, {"frequency_cm-1": 281, "symmetry": "B1g", "relative_intensity": null, "raman_active": true, "kinetic_energy": "O 100%"}, {"frequency_cm-1": 440, "symmetry": "A1g", "relative_intensity": null, "raman_active": true, "kinetic_energy": "O 90%"}, {"frequency_cm-1": 456, "symmetry": "A2u (∥ c)", "relative_intensity": 3, "raman_active": false, "kinetic_energy": "O 98%"}, {"frequency_cm-1": 487, "symmetry": "Eg", "relative_intensity": null, "raman_active": true, "kinetic_energy": "O 100%", "motion": "stretches Ti–O"}, {"frequency_cm-1": 498, "symmetry": "Eu (⊥ c)", "relative_intensity": 17, "raman_active": false, "kinetic_energy": "O 100%", "motion": "stretches Ti–O"}, {"frequency_cm-1": 557, "symmetry": "A1g", "relative_intensity": null, "raman_active": true, "kinetic_energy": "O 66%, Ti 33%", "motion": "stretches Ti–O"}, {"frequency_cm-1": 630, "symmetry": "A2u (∥ c)", "relative_intensity": 0, "raman_active": false, "kinetic_energy": "O 99%", "motion": "stretches Ti–O"}]}}, "structure": {"cell": {"a": 3.923, "c": 20.747}, "sites": [["Pb", "2a", 0, 0, 0], ["Pb", "4e", 0, 0, 0.1857], ["Ti", "4e", 0, 0, 0.4034], ["O", "2b", 0, 0, 0.5], ["O", "4e", 0, 0, 0.3096], ["O", "8g", 0, 0.5, 0.0958]], "relaxed_in": "r²SCAN", "starting_structure": "a calculated one from the Alexandria database"}, "ground_state": {"method": "r²SCAN", "program": "dft", "energy_above_hull_meV_per_atom": 67, "magnetic_order": "none"}, "notes_on_the_results": {"notes": ["The mode at 138i cm⁻¹ would give the strongest line if its frequency were real. No line or strength counts as a value, since the structure is unstable.", "The Born charges, as means over directions and each element's atoms, are 3.82 for Pb, 6.58 for Ti and −3.52 for O. A line's dipole needn't follow from the mean Born charges, since their principal values run from −5.67 to −2.33 for O.", "An imaginary frequency means that in r²SCAN the crystal would distort along that vibration. Moving the atoms along the vibration at 138i cm⁻¹ would lower the space group to Imm2 or Fmm2, or further, depending on how its components are combined."]}, "run_times": {"this_property": ["r²SCAN DFPT Γ-point phonons, permittivity and Born charges with their ground state (12 atoms, 100 k-points, further k-points of its own for the field's response): 32 s on 16 vCPUs (AMD EPYC)."]}}